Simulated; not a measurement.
{"material": "amorphous Dy₀.₈Al₀.₂O₁.₀₉N₀.₂₇ on InGaAs₂", "family": "amorphous insulators on silicon, germanium and other cubic channels", "design": {"channel": "InGaAs2", "host": "Dy", "guest": "Al", "share": 0.2, "nitrogen": 0.2}, "what": "one periodic stack of amorphous Dy₀.₈Al₀.₂O₁.₀₉N₀.₂₇ and InGaAs₂(001), with two interfaces", "formula": "Al12Dy48Ga24In24As40N18O75", "method": "A stack is periodic, with two abrupt interfaces on InGaAs₂(001), and has no native oxide, interlayer, hydrogen or fixed charge. Both of the channel's faces end in Ga and In. The insulator has just enough extra anions to take the electrons of the faces' cut bonds. The channel is an unstrained, ordered cell of eight atoms, and not a random alloy. The insulator was melted and quenched between the faces by the learned potential PET-MAD, with every mass set to 25 u, under restraints that keep the channel whole, its back bonds free of anions, the anions apart and the film unpolarised. Then r²SCAN relaxed it for up to about eight steps at one k-point, with the channel's inner planes held, and lined up the two sides by the potentials at their atoms. The insulator's edges are medians over 6 cells of the glass alone, which PET-MAD quenched and r²SCAN relaxed. They are from PBE0 with 1/ε∞ of exact exchange, in one snapshot of PET-MAD's zero-point and 300 K vibrations. The channel's edges are HSE06's at r²SCAN's lattice, with the valence edge raised as spin–orbit coupling raises r²SCAN's. The code is our DFT code, but for the channel's lattice and spin–orbit shift and the glass's ε∞, which are VASP's.", "check_against_measurements": {"summary": "This method failed its check, against internal photoemission from one group on 12 channels and photoemission from seven groups on silicon. Between channels, a change in the insulator's conduction edge over the channel's valence edge was 0.68 eV off (root mean square), where 0.5 was allowed and predicting no change gives 0.70. A change of insulator was 0.69 eV off for electrons, against 0.64, and 0.87 for holes, against 0.92. Without silica, both were about twice as far off as predicting no change. Against internal photoemission, the conduction edges of insulators other than silica lay 0.5 eV too low on silicon, on average, and 0.5 eV too high on germanium. Barriers for holes were 0.7 eV too high on average, and Al₂O₃'s and HfO₂'s on silicon 0.9 to 2.3 eV too high. Nine of the alloy channels weren't compared, SiGe among them. The channel's gap, which the barrier for electrons subtracts, is unchecked, as are the density, the permittivity and the bonds.", "properties": {}}, "known_limit": "Where our DFT code holds a lanthanide's 4f shell in the core, it uses pslibrary's PAW files with an added f projector. That projector was set by agreement with VASP, so a repeat in VASP isn't wholly independent.", "caveats": ["The potential feels no long-range field, and it sets where the ions near the interface end up, and so the interface's dipole. Melting eight pairs again in r²SCAN moved their mean barriers by up to 0.7 eV, and the standard errors leave that out.", "A stack has a gap if r²SCAN gives it over 0.3 eV at its one k-point. The others are averaged in, and the mean is unsound if they are the majority.", "The learned potential treated Dy as Y. DFT has Dy with its 4f shell in the core, so the edges leave out any 4f levels.", "By our own rule, a cell is partly crystallised if its cations' strongest Bragg peak is over half a perfect crystal's. Glassy ones have 0.15 to 0.4 of it, and some lie between.", "The hybrid's gaps of these glasses can miss those of real films by about 2 eV either way. Silica's is 9.9 eV against a measured 8.9 (Afanas'ev and Stesmans, 2000)."], "this_stack": {"electron_barrier_ev": 2.012, "hole_barrier_ev": 1.524, "r2scan_gap_at_one_k_point_ev": 1.197}, "mean_of_all_stacks": {"electron_barrier_ev": 2.223, "hole_barrier_ev": 1.313, "percent_with_a_gap": 100.0}, "partly_crystallised": false, "strongest_bragg_peak_of_the_cations": 0.235, "mean_atom_of_the_channel_faces": {"bonds_to_insulator_anions": 2.0, "bonds_to_insulator_cations": 0.125, "bonds_along_the_face": 0.0, "share_with_under_four_bonds": 0.188}, "largest_force_left_ev_angstrom": 0.255, "quench_ps": 13.8, "structure_from_learned_potential": {"lattice_angstrom": [[11.782, 0.0, 0.0], [0.0, 11.782, 0.0], [0.0, 0.0, 33.048]], "sites_fractional": [["Ga", 0.021, 0.9842, 0.4559], ["In", 0.1917, 0.2332, 0.4437], ["Ga", 0.0386, 0.4428, 0.4718], ["In", 0.2788, 0.7905, 0.4562], ["Ga", 0.4915, 0.0111, 0.4218], ["In", 0.7187, 0.2226, 0.4463], ["Ga", 0.5076, 0.5098, 0.4434], ["In", 0.7348, 0.723, 0.4389], ["As", 0.0995, 0.389, 0.4018], ["As", 0.3591, 0.1423, 0.3952], ["As", 0.1148, 0.8623, 0.405], ["As", 0.3809, 0.6379, 0.4063], ["As", 0.612, 0.3701, 0.3992], ["As", 0.8886, 0.1164, 0.4106], ["As", 0.6195, 0.8702, 0.3947], ["As", 0.8976, 0.6148, 0.4051], ["Ga", 0.992, 0.2471, 0.3585], ["In", 0.2393, 0.9913, 0.356], ["Ga", 0.9924, 0.7435, 0.3578], ["In", 0.2518, 0.5056, 0.3586], ["Ga", 0.498, 0.2516, 0.3543], ["In", 0.7594, 0.0051, 0.3567], ["Ga", 0.4964, 0.7471, 0.3549], ["In", 0.7546, 0.5034, 0.3581], ["As", 0.1151, 0.125, 0.3119], ["As", 0.385, 0.375, 0.3119], ["As", 0.1151, 0.625, 0.3119], ["As", 0.385, 0.875, 0.3119], ["As", 0.6151, 0.125, 0.3119], ["As", 0.885, 0.375, 0.3119], ["As", 0.6151, 0.625, 0.3119], ["As", 0.885, 0.875, 0.3119], ["Ga", 0.0, 0.0, 0.2674], ["In", 0.25, 0.25, 0.2674], ["Ga", 0.0, 0.5, 0.2674], ["In", 0.25, 0.75, 0.2674], ["Ga", 0.5, 0.0, 0.2674], ["In", 0.75, 0.25, 0.2674], ["Ga", 0.5, 0.5, 0.2674], ["In", 0.75, 0.75, 0.2674], ["As", 0.1151, 0.375, 0.2228], ["As", 0.385, 0.125, 0.2228], ["As", 0.1151, 0.875, 0.2228], ["As", 0.385, 0.625, 0.2228], ["As", 0.6151, 0.375, 0.2228], ["As", 0.885, 0.125, 0.2228], ["As", 0.6151, 0.875, 0.2228], ["As", 0.885, 0.625, 0.2228], ["Ga", 0.0, 0.25, 0.1783], ["In", 0.25, 0.0, 0.1783], ["Ga", 0.0, 0.75, 0.1783], ["In", 0.25, 0.5, 0.1783], ["Ga", 0.5, 0.25, 0.1783], ["In", 0.75, 0.0, 0.1783], ["Ga", 0.5, 0.75, 0.1783], ["In", 0.75, 0.5, 0.1783], ["As", 0.1151, 0.125, 0.1337], ["As", 0.385, 0.375, 0.1337], ["As", 0.1151, 0.625, 0.1337], ["As", 0.385, 0.875, 0.1337], ["As", 0.6151, 0.125, 0.1337], ["As", 0.885, 0.375, 0.1337], ["As", 0.6151, 0.625, 0.1337], ["As", 0.885, 0.875, 0.1337], ["Ga", 0.0001, 0.0091, 0.0892], ["In", 0.2571, 0.2439, 0.0871], ["Ga", 0.9969, 0.4968, 0.0892], ["In", 0.2519, 0.7491, 0.0913], ["Ga", 0.5049, 0.0045, 0.0866], ["In", 0.7467, 0.2535, 0.0846], ["Ga", 0.4993, 0.5014, 0.0886], ["In", 0.7514, 0.7455, 0.0888], ["As", 0.1301, 0.3871, 0.0475], ["As", 0.4026, 0.1384, 0.0357], ["As", 0.1218, 0.8816, 0.047], ["As", 0.396, 0.6398, 0.0463], ["As", 0.6053, 0.3869, 0.0369], ["As", 0.8957, 0.1325, 0.0379], ["As", 0.6222, 0.8763, 0.0417], ["As", 0.8819, 0.6169, 0.0439], ["Ga", 0.0357, 0.2615, 0.9997], ["In", 0.302, 0.958, 0.0104], ["Ga", 0.0161, 0.7474, 0.0054], ["In", 0.2412, 0.5458, 0.003], ["Ga", 0.4576, 0.3299, 0.9842], ["In", 0.8106, 0.9436, 0.0075], ["Ga", 0.5119, 0.7461, 0.9945], ["In", 0.7076, 0.5496, 0.9947], ["Dy", 0.7494, 0.1314, 0.7751], ["O", 0.5102, 0.801, 0.8646], ["O", 0.0542, 0.8167, 0.5917], ["Dy", 0.2569, 0.4468, 0.7548], ["Dy", 0.2643, 0.8098, 0.7432], ["O", 0.6362, 0.5862, 0.463], ["Al", 0.9027, 0.7335, 0.801], ["Al", 0.9194, 0.75, 0.6088], ["N", 0.295, 0.8947, 0.6082], ["Al", 0.9859, 0.754, 0.709], ["O", 0.6502, 0.5314, 0.5627], ["Dy", 0.9584, 0.2653, 0.7235], ["O", 0.2879, 0.945, 0.6942], ["O", 0.0827, 0.4207, 0.7301], ["Al", 0.3065, 0.3482, 0.8457], ["Dy", 0.3907, 0.132, 0.5955], ["O", 0.1348, 0.5251, 0.5082], ["O", 0.3413, 0.7208, 0.6905], ["Dy", 0.31, 0.0325, 0.5001], ["O", 0.237, 0.2404, 0.8789], ["O", 0.1673, 0.3335, 0.5672], ["N", 0.1853, 0.3871, 0.8122], ["N", 0.8932, 0.2816, 0.7864], ["Al", 0.7795, 0.3627, 0.8131], ["N", 0.0052, 0.9494, 0.9053], ["Dy", 0.2612, 0.1174, 0.7144], ["N", 0.3519, 0.4876, 0.8668], ["O", 0.0885, 0.4821, 0.899], ["Dy", 0.9007, 0.0142, 0.6688], ["Dy", 0.411, 0.6542, 0.8345], ["Dy", 0.9821, 0.5632, 0.9428], ["O", 0.7663, 0.8764, 0.8971], ["O", 0.1394, 0.0773, 0.4731], ["O", 0.7935, 0.511, 0.9394], ["Dy", 0.4819, 0.634, 0.7307], ["Dy", 0.1437, 0.5572, 0.8447], ["O", 0.9073, 0.4708, 0.5009], ["Dy", 0.7263, 0.771, 0.6976], ["Dy", 0.6633, 0.8846, 0.8348], ["N", 0.6926, 0.2907, 0.5061], ["O", 0.4935, 0.7302, 0.6198], ["Dy", 0.0626, 0.2421, 0.8194], ["Dy", 0.1298, 0.6883, 0.5481], ["O", 0.9437, 0.8216, 0.6612], ["Dy", 0.575, 0.389, 0.6009], ["Al", 0.1474, 0.2194, 0.5304], ["O", 0.3174, 0.6278, 0.7718], ["Dy", 0.1897, 0.3575, 0.9308], ["O", 0.2526, 0.2055, 0.6532], ["N", 0.6576, 0.2381, 0.7263], ["O", 0.8847, 0.0658, 0.7314], ["Dy", 0.0984, 0.9741, 0.5612], ["O", 0.9195, 0.2039, 0.6591], ["O", 0.232, 0.1057, 0.5572], ["Dy", 0.4972, 0.2513, 0.5031], ["O", 0.9884, 0.8481, 0.8145], ["N", 0.1146, 0.6492, 0.9779], ["O", 0.0241, 0.6129, 0.6915], ["O", 0.4963, 0.0523, 0.8738], ["Dy", 0.8312, 0.187, 0.5418], ["Dy", 0.125, 0.0959, 0.909], ["O", 0.5785, 0.1046, 0.4573], ["Al", 0.813, 0.2706, 0.6283], ["Dy", 0.4309, 0.8778, 0.6587], ["Al", 0.9056, 0.8385, 0.9219], ["O", 0.8193, 0.8292, 0.5757], ["O", 0.6065, 0.5683, 0.8635], ["O", 0.0208, 0.1502, 0.5552], ["Dy", 0.9262, 0.5307, 0.7541], ["O", 0.4675, 0.0751, 0.5341], ["Al", 0.6702, 0.5971, 0.8145], ["O", 0.7644, 0.7157, 0.8268], ["O", 0.9203, 0.6986, 0.9023], ["O", 0.2701, 0.9713, 0.8886], ["O", 0.0653, 0.296, 0.4928], ["Dy", 0.6752, 0.4236, 0.7073], ["Dy", 0.4796, 0.4981, 0.917], ["Dy", 0.3043, 0.4445, 0.5348], ["O", 0.7466, 0.8174, 0.4911], ["N", 0.091, 0.8595, 0.7255], ["N", 0.8931, 0.8181, 0.9766], ["N", 0.751, 0.0208, 0.5329], ["O", 0.3573, 0.9549, 0.7795], ["N", 0.7224, 0.3863, 0.6425], ["Dy", 0.3754, 0.3478, 0.6735], ["O", 0.4226, 0.9196, 0.4633], ["Dy", 0.6784, 0.9775, 0.5941], ["Al", 0.1019, 0.486, 0.6816], ["O", 0.1339, 0.0487, 0.8266], ["Dy", 0.856, 0.0521, 0.8808], ["Dy", 0.0085, 0.4458, 0.5595], ["O", 0.466, 0.4805, 0.6398], ["Dy", 0.6552, 0.6977, 0.5878], ["O", 0.4104, 0.2468, 0.8257], ["O", 0.4434, 0.4345, 0.4867], ["O", 0.9927, 0.3649, 0.9591], ["Dy", 0.0851, 0.2259, 0.6194], ["Dy", 0.7263, 0.4773, 0.5065], ["Al", 0.4913, 0.9659, 0.7517], ["O", 0.8068, 0.0097, 0.8215], ["O", 0.6017, 0.9978, 0.7851], ["O", 0.7258, 0.9575, 0.6626], ["N", 0.8673, 0.7255, 0.7444], ["O", 0.8616, 0.4305, 0.7058], ["O", 0.1412, 0.1926, 0.9641], ["O", 0.6562, 0.2677, 0.8158], ["O", 0.9935, 0.613, 0.8085], ["O", 0.3277, 0.2805, 0.7349], ["O", 0.4648, 0.0903, 0.7213], ["Dy", 0.5028, 0.2665, 0.7638], ["Dy", 0.1193, 0.8645, 0.86], ["O", 0.741, 0.1529, 0.6069], ["O", 0.644, 0.6135, 0.7028], ["Dy", 0.871, 0.5147, 0.6423], ["N", 0.3423, 0.4289, 0.9646], ["O", 0.5549, 0.6614, 0.7899], ["O", 0.4952, 0.2434, 0.64], ["O", 0.5314, 0.8457, 0.7208], ["O", 0.9835, 0.2002, 0.8814], ["O", 0.0631, 0.0327, 0.6314], ["N", 0.2367, 0.846, 0.5166], ["Dy", 0.3463, 0.6121, 0.6349], ["N", 0.9655, 0.6066, 0.588], ["Dy", 0.729, 0.6627, 0.9028], ["Dy", 0.8553, 0.3299, 0.912], ["O", 0.2504, 0.4909, 0.6792], ["O", 0.9735, 0.9218, 0.5062], ["Dy", 0.3302, 0.0725, 0.8348], ["O", 0.2361, 0.7229, 0.8493], ["O", 0.8199, 0.4153, 0.8596], ["O", 0.0423, 0.4096, 0.6419], ["O", 0.4361, 0.3103, 0.5618], ["O", 0.5733, 0.8463, 0.5549], ["O", 0.5167, 0.0182, 0.6256], ["O", 0.7832, 0.6872, 0.6372], ["O", 0.2877, 0.2387, 0.4976], ["O", 0.8894, 0.326, 0.5861], ["Dy", 0.1497, 0.8805, 0.6513], ["Al", 0.8349, 0.8918, 0.5249], ["Dy", 0.6022, 0.95, 0.4998], ["N", 0.5886, 0.6502, 0.9571], ["Dy", 0.5766, 0.2194, 0.8761], ["Dy", 0.0166, 0.9855, 0.7706], ["O", 0.7412, 0.4908, 0.7849], ["O", 0.4808, 0.4381, 0.7318], ["O", 0.1023, 0.1532, 0.7492], ["O", 0.4077, 0.8578, 0.9724], ["Dy", 0.6037, 0.1298, 0.6745], ["N", 0.2943, 0.6158, 0.569], ["Dy", 0.4337, 0.9079, 0.9082], ["O", 0.741, 0.1844, 0.9032], ["O", 0.5285, 0.3225, 0.9305], ["Dy", 0.3851, 0.7984, 0.5626]]}, "structure_after_r2scan": {"lattice_angstrom": [[11.782, 0.0, 0.0], [0.0, 11.782, 0.0], [0.0, 0.0, 33.048]], "sites_fractional": [["Ga", 0.0255, 0.9807, 0.4566], ["In", 0.2008, 0.2255, 0.4458], ["Ga", 0.0476, 0.4399, 0.4728], ["In", 0.2815, 0.786, 0.4593], ["Ga", 0.4921, 0.0091, 0.4229], ["In", 0.7226, 0.2188, 0.4456], ["Ga", 0.5103, 0.5015, 0.4427], ["In", 0.7331, 0.7178, 0.4389], ["As", 0.1077, 0.3827, 0.4032], ["As", 0.362, 0.1397, 0.3949], ["As", 0.1186, 0.8571, 0.4062], ["As", 0.3837, 0.6361, 0.4074], ["As", 0.6153, 0.3664, 0.398], ["As", 0.894, 0.1151, 0.4102], ["As", 0.6196, 0.8684, 0.395], ["As", 0.8992, 0.6147, 0.405], ["Ga", 0.9945, 0.248, 0.3589], ["In", 0.2381, 0.9892, 0.3567], ["Ga", 0.9926, 0.7436, 0.3579], ["In", 0.2531, 0.5064, 0.3594], ["Ga", 0.4983, 0.2511, 0.3539], ["In", 0.7599, 0.0046, 0.3574], ["Ga", 0.4957, 0.746, 0.3553], ["In", 0.756, 0.5038, 0.3582], ["As", 0.1151, 0.125, 0.3119], ["As", 0.385, 0.375, 0.3119], ["As", 0.1151, 0.625, 0.3119], ["As", 0.385, 0.875, 0.3119], ["As", 0.6151, 0.125, 0.3119], ["As", 0.885, 0.375, 0.3119], ["As", 0.6151, 0.625, 0.3119], ["As", 0.885, 0.875, 0.3119], ["Ga", 0.0, 0.0, 0.2674], ["In", 0.25, 0.25, 0.2674], ["Ga", 0.0, 0.5, 0.2674], ["In", 0.25, 0.75, 0.2674], ["Ga", 0.5, 0.0, 0.2674], ["In", 0.75, 0.25, 0.2674], ["Ga", 0.5, 0.5, 0.2674], ["In", 0.75, 0.75, 0.2674], ["As", 0.1151, 0.375, 0.2228], ["As", 0.385, 0.125, 0.2228], ["As", 0.1151, 0.875, 0.2228], ["As", 0.385, 0.625, 0.2228], ["As", 0.6151, 0.375, 0.2228], ["As", 0.885, 0.125, 0.2228], ["As", 0.6151, 0.875, 0.2228], ["As", 0.885, 0.625, 0.2228], ["Ga", 0.0, 0.25, 0.1783], ["In", 0.25, 0.0, 0.1783], ["Ga", 0.0, 0.75, 0.1783], ["In", 0.25, 0.5, 0.1783], ["Ga", 0.5, 0.25, 0.1783], ["In", 0.75, 0.0, 0.1783], ["Ga", 0.5, 0.75, 0.1783], ["In", 0.75, 0.5, 0.1783], ["As", 0.1151, 0.125, 0.1337], ["As", 0.385, 0.375, 0.1337], ["As", 0.1151, 0.625, 0.1337], ["As", 0.385, 0.875, 0.1337], ["As", 0.6151, 0.125, 0.1337], ["As", 0.885, 0.375, 0.1337], ["As", 0.6151, 0.625, 0.1337], ["As", 0.885, 0.875, 0.1337], ["Ga", 0.0022, 0.0059, 0.0892], ["In", 0.2599, 0.2409, 0.0873], ["Ga", 0.9989, 0.4941, 0.0893], ["In", 0.2527, 0.7483, 0.0912], ["Ga", 0.5075, 0.0019, 0.0866], ["In", 0.7486, 0.2504, 0.0844], ["Ga", 0.5019, 0.4979, 0.0881], ["In", 0.7531, 0.7434, 0.0889], ["As", 0.132, 0.3834, 0.0485], ["As", 0.4059, 0.1357, 0.0363], ["As", 0.1238, 0.88, 0.0468], ["As", 0.3981, 0.6377, 0.0473], ["As", 0.6066, 0.3793, 0.0369], ["As", 0.8948, 0.1256, 0.0386], ["As", 0.6228, 0.8726, 0.0417], ["As", 0.8825, 0.6122, 0.0446], ["Ga", 0.0362, 0.2526, 0.0025], ["In", 0.3057, 0.9536, 0.011], ["Ga", 0.0221, 0.7396, 0.0065], ["In", 0.2474, 0.5382, 0.0037], ["Ga", 0.4602, 0.3197, 0.9834], ["In", 0.8112, 0.9347, 0.0069], ["Ga", 0.5133, 0.7401, 0.995], ["In", 0.7085, 0.5429, 0.9949], ["Dy", 0.7528, 0.1147, 0.775], ["O", 0.5104, 0.7753, 0.8694], ["O", 0.0503, 0.8137, 0.5908], ["Dy", 0.256, 0.4295, 0.7602], ["Dy", 0.2713, 0.7923, 0.7432], ["O", 0.6366, 0.5804, 0.4629], ["Al", 0.8948, 0.7365, 0.8013], ["Al", 0.9237, 0.7394, 0.6095], ["N", 0.2888, 0.7994, 0.6151], ["Al", 0.9854, 0.7419, 0.7098], ["O", 0.6603, 0.5244, 0.5623], ["Dy", 0.9647, 0.2655, 0.7201], ["O", 0.2903, 0.9294, 0.6914], ["O", 0.0826, 0.4191, 0.736], ["Al", 0.3024, 0.3356, 0.8494], ["Dy", 0.3948, 0.1479, 0.5965], ["O", 0.1406, 0.5223, 0.5106], ["O", 0.3605, 0.7047, 0.695], ["Dy", 0.3167, 0.0239, 0.5043], ["O", 0.2319, 0.2348, 0.8842], ["O", 0.1695, 0.3229, 0.5689], ["N", 0.1784, 0.3804, 0.8175], ["N", 0.8931, 0.2576, 0.7837], ["Al", 0.787, 0.345, 0.813], ["N", 0.0126, 0.9344, 0.9059], ["Dy", 0.2666, 0.1072, 0.7064], ["N", 0.3581, 0.4763, 0.8671], ["O", 0.0898, 0.4719, 0.9016], ["Dy", 0.9022, 0.0025, 0.6702], ["Dy", 0.4041, 0.642, 0.835], ["Dy", 0.9822, 0.5521, 0.9449], ["O", 0.7699, 0.8649, 0.9031], ["O", 0.1442, 0.0703, 0.4763], ["O", 0.7917, 0.4999, 0.9393], ["Dy", 0.486, 0.6089, 0.7329], ["Dy", 0.1387, 0.5547, 0.8471], ["O", 0.913, 0.4645, 0.5008], ["Dy", 0.7243, 0.7575, 0.6978], ["Dy", 0.647, 0.8886, 0.8389], ["N", 0.6992, 0.2864, 0.5049], ["O", 0.5151, 0.7177, 0.6212], ["Dy", 0.0292, 0.264, 0.8324], ["Dy", 0.1488, 0.6797, 0.5569], ["O", 0.9469, 0.8108, 0.6618], ["Dy", 0.5759, 0.3956, 0.6037], ["Al", 0.151, 0.2095, 0.5317], ["O", 0.3144, 0.6117, 0.7744], ["Dy", 0.1894, 0.348, 0.9348], ["O", 0.2646, 0.2019, 0.6487], ["N", 0.6562, 0.2239, 0.728], ["O", 0.8726, 0.0267, 0.734], ["Dy", 0.0903, 0.968, 0.5593], ["O", 0.9065, 0.1874, 0.6591], ["O", 0.2344, 0.0919, 0.5605], ["Dy", 0.506, 0.2436, 0.5038], ["O", 0.9679, 0.8613, 0.8134], ["N", 0.1174, 0.6386, 0.9793], ["O", 0.0204, 0.6005, 0.6926], ["O", 0.5072, 0.0206, 0.8718], ["Dy", 0.8307, 0.1805, 0.5418], ["Dy", 0.1285, 0.0845, 0.913], ["O", 0.5818, 0.1014, 0.4576], ["Al", 0.8111, 0.2621, 0.6268], ["Dy", 0.4353, 0.8583, 0.6586], ["Al", 0.914, 0.8248, 0.9235], ["O", 0.8236, 0.8159, 0.5751], ["O", 0.6235, 0.5492, 0.8672], ["O", 0.0216, 0.1429, 0.5539], ["Dy", 0.9229, 0.5288, 0.7571], ["O", 0.4764, 0.0719, 0.5356], ["Al", 0.6728, 0.5893, 0.8176], ["O", 0.7581, 0.7159, 0.8284], ["O", 0.9201, 0.6848, 0.9045], ["O", 0.2674, 0.9672, 0.8857], ["O", 0.077, 0.2932, 0.4933], ["Dy", 0.6753, 0.4079, 0.7061], ["Dy", 0.4882, 0.4836, 0.9153], ["Dy", 0.3087, 0.4312, 0.5333], ["O", 0.7471, 0.8063, 0.4921], ["N", 0.0977, 0.8379, 0.7258], ["N", 0.8988, 0.8089, 0.9784], ["N", 0.7541, 0.0132, 0.5321], ["O", 0.365, 0.9314, 0.7794], ["N", 0.7284, 0.3818, 0.6423], ["Dy", 0.3797, 0.3447, 0.6773], ["O", 0.4242, 0.9165, 0.4636], ["Dy", 0.6666, 0.9795, 0.5931], ["Al", 0.1057, 0.4772, 0.6867], ["O", 0.14, 0.0386, 0.8205], ["Dy", 0.8489, 0.0407, 0.89], ["Dy", 0.0131, 0.4384, 0.5584], ["O", 0.4767, 0.4797, 0.6483], ["Dy", 0.6687, 0.6928, 0.5866], ["O", 0.4057, 0.2309, 0.8288], ["O", 0.4464, 0.4217, 0.4849], ["O", 0.9897, 0.3548, 0.9624], ["Dy", 0.0828, 0.2154, 0.6203], ["Dy", 0.7311, 0.4725, 0.5056], ["Al", 0.4956, 0.9514, 0.7502], ["O", 0.7651, 0.0306, 0.8353], ["O", 0.6029, 0.9838, 0.7841], ["O", 0.7257, 0.9591, 0.6575], ["N", 0.8655, 0.717, 0.7448], ["O", 0.8578, 0.4245, 0.7093], ["O", 0.1431, 0.1827, 0.9683], ["O", 0.6577, 0.2629, 0.819], ["O", 0.9927, 0.6205, 0.8113], ["O", 0.3249, 0.2642, 0.737], ["O", 0.465, 0.0773, 0.7216], ["Dy", 0.5035, 0.2512, 0.7659], ["Dy", 0.113, 0.8651, 0.8548], ["O", 0.7316, 0.158, 0.6006], ["O", 0.6519, 0.5981, 0.7075], ["Dy", 0.8801, 0.504, 0.6455], ["N", 0.3468, 0.4212, 0.9656], ["O", 0.5518, 0.6394, 0.793], ["O", 0.503, 0.2441, 0.6428], ["O", 0.5447, 0.8392, 0.718], ["O", 0.9812, 0.1823, 0.8915], ["O", 0.0685, 0.0234, 0.6302], ["N", 0.2454, 0.8376, 0.5206], ["Dy", 0.3481, 0.608, 0.637], ["N", 0.9846, 0.5946, 0.5928], ["Dy", 0.7269, 0.6656, 0.9045], ["Dy", 0.853, 0.3209, 0.9164], ["O", 0.2524, 0.4848, 0.6816], ["O", 0.9732, 0.9164, 0.5055], ["Dy", 0.3263, 0.057, 0.8306], ["O", 0.2334, 0.7196, 0.8514], ["O", 0.8765, 0.3696, 0.8554], ["O", 0.0418, 0.3811, 0.6539], ["O", 0.4463, 0.3081, 0.5627], ["O", 0.5756, 0.8413, 0.5546], ["O", 0.5004, 0.013, 0.6254], ["O", 0.7897, 0.6745, 0.6375], ["O", 0.2941, 0.2264, 0.5005], ["O", 0.9037, 0.3154, 0.5885], ["Dy", 0.1455, 0.8649, 0.6523], ["Al", 0.836, 0.8824, 0.5254], ["Dy", 0.606, 0.9416, 0.4994], ["N", 0.5902, 0.6431, 0.9588], ["Dy", 0.5809, 0.1943, 0.876], ["Dy", 0.0298, 0.9807, 0.765], ["O", 0.7543, 0.4826, 0.792], ["O", 0.4816, 0.4194, 0.7354], ["O", 0.0932, 0.125, 0.7257], ["O", 0.4101, 0.8528, 0.9728], ["Dy", 0.6009, 0.117, 0.6762], ["N", 0.3198, 0.5905, 0.5678], ["Dy", 0.4216, 0.8882, 0.9068], ["O", 0.7378, 0.1795, 0.9105], ["O", 0.5255, 0.305, 0.9294], ["Dy", 0.3964, 0.769, 0.5631]]}, "definitions": "The barrier for holes is the channel's valence edge less the insulator's, and that for electrons is the insulator's conduction edge less the channel's. By our own rule, the glass's valence edge passes over one filled level for every 20 anions, which in oxides usually puts it 0.2 to 0.7 eV under the highest, and with nitrogen can put it further. Its conduction edge passes over up to as many empty levels that are spread over fewer than ten atoms.", "run_times": ["r²SCAN and HSE06 on the channel's crystal in our DFT code (8 atoms): 279 s on 16 vCPUs (AMD EPYC).", "melt, quench and vibrations of the glass with PET-MAD, 6 runs (104 atoms): 2,412 to 2,528 s each on 4 vCPUs (AMD EPYC).", "r²SCAN relaxation of the glass in our DFT code, 6 runs (104 atoms): 136 to 326 s each on 16 vCPUs (AMD EPYC, Intel Xeon).", "levels of the glass in our DFT code, once with HSE06 and twice with dielectric-dependent PBE0, 6 runs (104 atoms): 237 to 625 s each on 16 vCPUs (AMD EPYC, Intel Xeon).", "melt and quench of the insulator on the channel with PET-MAD, 10 runs (241 atoms): 573 to 3,084 s each on 16 vCPUs (AMD EPYC, Intel Xeon).", "r²SCAN relaxation of the stack in our DFT code, 10 runs (241 atoms): 397 to 1,240 s each on 16 vCPUs (AMD EPYC, Intel Xeon)."]}